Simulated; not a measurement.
{"material": "amorphous In₈₅Sn₁₅ oxide", "family": "amorphous oxide semiconductors", "design": {"base": "In", "second": "Sn", "second_percent": 15, "third": null, "third_percent": 0, "fourth": null, "fourth_percent": 0}, "nominal_atomic_percent": {"In": 33.01, "O": 61.17, "Sn": 5.83}, "method": "One cell of this glass, which learned potentials quenched from the melt and DFT then relaxed. One cell's values scatter about the glass's. Springs kept the hot anions from pairing. So fast a quench leaves more disorder than a real glass has, and the composition may really crystallise or unmix. VASP then calculated the cells in r²SCAN+rVV10 at one k-point, without spin. A learned potential proposes how the ions follow a strain or a field, and directions in which it slides are pinned. That can leave one cell's modulus a fifth too high. The moduli are Voigt's averages, an upper bound. Neighbours are counted within 1.32 times the cation's usual distance to its three nearest anions, and their means are over the cations. The mean bond length averages each kind of bond's median. The formation energy is from the elements' crystals and molecules, with no correction. The electrons' responses are plain r²SCAN's. The spectrum is of independent electrons on a finer mesh, with the empty bands raised by HSE06's shift. Tauc's line is fitted where α is 30,000 to 200,000 per cm, and no gap is given where it ends well below the cells' lowest transitions. The index is at 633 nm, from ε∞ in a finite field, with that spectrum's dispersion.", "check_against_measurements": {"summary": "Against measurements on dense films and bulk glasses of oxides and oxynitrides, this method's mean error, and its root-mean-square error in a change, were: density 1% low and 5% (45 cases); Young's modulus 18% low and 21% (29 cases); index 1% high and 3% (34 cases); dielectric constant κ 3% low and 37% (76 cases); Tauc gap 13% low and 23% (31 cases, and 1 with no value). Over amorphous materials of all sorts, they were 1% high and 2% for 50 bond lengths, and 1% high and 13% for 53 coordination numbers. No formation energy or thermal conductivity was compared.", "properties": {"density": {"bar": "met", "least_change_taken_as_resolved": "12%"}, "Young's modulus": {"bar": "missed, with an error in a change of 21% (23% among films), against a bar of 11% and 64% for predicting no change", "least_change_taken_as_resolved": "26%"}, "refractive index": {"bar": "missed, with an error in a change of 4.1% among films, against a bar of 3.5% and 19% for predicting no change", "least_change_taken_as_resolved": "7%"}, "dielectric constant κ": {"bar": "missed, with an error in a change of 37% (45% among films), against a bar of 15% and 90% for predicting no change", "least_change_taken_as_resolved": "57%"}, "mean bond length": {"bar": "missed, with an error in a change of 2.7% among films, against a bar of 2% and 22% for predicting no change", "least_change_taken_as_resolved": "4%"}, "mean coordination number": {"bar": "missed, with an error in a change of 13% (15% among films), against a bar of 10% and 69% for predicting no change", "least_change_taken_as_resolved": "17%"}}}, "atoms_in_the_cell": {"In": 34, "O": 63, "Sn": 6}, "density_g_per_cm3": 6.901, "youngs_modulus_gpa": 98.62, "mean_coordination": 5.75, "mean_bond_length_angstrom": 2.148, "formation_energy_ev_per_atom": -1.784, "bulk_modulus_gpa": 90.77, "shear_modulus_gpa": 37.387, "failures": [], "structure_from_the_learned_potential": {"cubic_cell_side_angstrom": 11.106, "positions_angstrom": {"In": [[3.435, 7.215, 5.625], [7.445, 10.842, 7.955], [9.013, 0.847, 1.388], [2.107, 4.847, 8.186], [7.986, 5.295, 7.325], [7.098, 7.997, 5.786], [4.618, 10.16, 6.747], [5.338, 2.287, 8.97], [5.245, 4.754, 6.033], [9.115, 10.741, 4.694], [0.474, 2.86, 0.353], [7.082, 2.388, 6.343], [8.339, 5.736, 10.599], [5.185, 7.146, 8.782], [5.945, 1.116, 3.801], [0.783, 8.088, 4.192], [0.469, 6.373, 10.848], [0.536, 4.658, 5.008], [5.967, 6.219, 2.813], [0.771, 1.545, 3.648], [8.432, 2.8, 9.481], [8.331, 8.716, 10.497], [5.199, 10.136, 10.414], [0.378, 9.631, 1.693], [6.146, 3.3, 1.218], [2.99, 4.851, 2.976], [3.271, 8.015, 1.043], [1.054, 10.269, 6.37], [3.523, 10.184, 3.477], [10.55, 11.074, 9.599], [3.282, 2.226, 5.669], [8.648, 3.48, 3.729], [3.366, 4.609, 0.002], [10.274, 7.932, 7.922]], "O": [[8.075, 7.595, 1.217], [10.599, 7.885, 2.6], [0.5, 3.973, 6.971], [1.774, 6.251, 4.356], [11.042, 10.585, 3.647], [8.876, 2.143, 7.501], [2.343, 3.239, 1.407], [3.244, 2.668, 7.866], [8.771, 7.104, 6.766], [6.137, 6.417, 6.975], [2.1, 3.391, 4.221], [4.162, 0.385, 5.045], [2.449, 9.142, 5.116], [1.42, 1.257, 5.749], [2.13, 8.85, 2.557], [1.257, 4.394, 10.192], [4.878, 1.975, 2.273], [2.352, 6.087, 1.221], [10.405, 2.746, 4.8], [7.643, 5.031, 2.476], [10.267, 0.134, 6.372], [4.775, 4.862, 1.692], [5.229, 7.902, 1.849], [5.191, 2.883, 5.117], [3.931, 10.511, 0.95], [3.832, 5.549, 9.345], [7.482, 7.6, 3.709], [2.294, 0.616, 2.611], [3.939, 8.374, 10.18], [10.008, 5.463, 0.862], [3.253, 5.239, 6.501], [8.383, 10.405, 2.739], [1.368, 8.366, 11.017], [5.631, 10.262, 3.237], [7.015, 7.131, 9.772], [3.508, 8.001, 7.62], [9.97, 5.244, 3.897], [2.734, 10.611, 7.668], [1.078, 6.759, 8.679], [5.857, 9.454, 8.45], [7.68, 2.242, 2.193], [7.841, 1.453, 4.659], [9.125, 4.699, 8.907], [9.856, 1.784, 10.629], [4.491, 2.806, 10.867], [1.757, 1.177, 10.775], [10.053, 10.302, 0.389], [9.018, 9.838, 8.844], [0.002, 8.463, 6.064], [7.209, 3.988, 10.726], [0.583, 9.55, 8.56], [5.838, 0.884, 7.169], [6.276, 3.748, 7.795], [9.818, 7.33, 9.926], [7.703, 9.957, 6.019], [6.979, 9.98, 0.371], [7.1, 1.183, 9.573], [4.213, 0.615, 9.569], [0.49, 1.39, 8.45], [7.584, 4.303, 5.483], [5.092, 8.562, 5.468], [10.613, 2.127, 2.077], [4.549, 5.838, 4.265]], "Sn": [[3.373, 1.382, 1.05], [9.185, 6.466, 2.514], [2.44, 1.11, 8.853], [10.758, 2.085, 6.714], [6.898, 9.101, 2.242], [2.189, 8.437, 9.064]]}}, "structure_relaxed_by_dft": {"cubic_cell_side_angstrom": 11.061, "positions_angstrom": {"In": [[3.425, 7.192, 5.589], [7.443, 10.824, 7.914], [8.918, 0.813, 1.361], [2.093, 4.838, 8.156], [7.968, 5.274, 7.297], [7.071, 7.964, 5.769], [4.61, 10.122, 6.699], [5.294, 2.275, 8.924], [5.218, 4.743, 6.016], [9.091, 10.678, 4.691], [0.387, 2.926, 0.395], [7.048, 2.388, 6.293], [8.319, 5.702, 10.57], [5.182, 7.133, 8.748], [5.945, 1.124, 3.74], [0.772, 8.056, 4.161], [0.493, 6.38, 10.824], [0.548, 4.637, 5.008], [5.974, 6.163, 2.809], [0.751, 1.542, 3.64], [8.361, 2.779, 9.45], [8.324, 8.682, 10.462], [5.226, 10.132, 10.368], [0.461, 9.663, 1.697], [6.067, 3.267, 1.198], [2.969, 4.835, 2.964], [3.294, 7.993, 1.022], [1.044, 10.231, 6.325], [3.524, 10.134, 3.455], [10.525, 11.039, 9.585], [3.278, 2.219, 5.645], [8.642, 3.429, 3.677], [3.324, 4.594, 11.054], [10.248, 7.909, 7.898]], "O": [[8.054, 7.517, 1.195], [10.591, 7.853, 2.526], [0.486, 3.964, 6.966], [1.77, 6.219, 4.323], [11.016, 10.512, 3.685], [8.805, 2.086, 7.495], [2.273, 3.228, 1.419], [3.227, 2.672, 7.838], [8.74, 7.085, 6.754], [6.112, 6.394, 6.944], [2.094, 3.36, 4.202], [4.14, 0.396, 4.997], [2.44, 9.103, 5.106], [1.411, 1.255, 5.742], [2.165, 8.774, 2.562], [1.248, 4.384, 10.144], [4.762, 1.976, 2.287], [2.329, 6.082, 1.2], [10.362, 2.735, 4.805], [7.646, 4.974, 2.449], [10.209, 0.127, 6.383], [4.743, 4.853, 1.674], [5.239, 7.85, 1.844], [5.185, 2.886, 5.078], [3.928, 10.463, 0.951], [3.819, 5.546, 9.306], [7.487, 7.551, 3.698], [2.16, 0.52, 2.517], [3.966, 8.366, 10.129], [10.02, 5.37, 0.855], [3.219, 5.21, 6.459], [8.375, 10.333, 2.745], [1.397, 8.389, 10.965], [5.626, 10.224, 3.208], [7.011, 7.1, 9.721], [3.514, 7.975, 7.572], [9.968, 5.205, 3.864], [2.732, 10.569, 7.64], [1.097, 6.757, 8.637], [5.865, 9.424, 8.404], [7.55, 2.169, 2.179], [7.842, 1.445, 4.629], [9.101, 4.661, 8.878], [9.784, 1.786, 10.611], [4.43, 2.793, 10.816], [1.692, 1.181, 10.73], [10.037, 10.257, 0.408], [8.998, 9.806, 8.815], [11.028, 8.43, 6.017], [7.159, 3.973, 10.692], [0.588, 9.534, 8.52], [5.802, 0.9, 7.143], [6.26, 3.738, 7.774], [9.806, 7.294, 9.904], [7.657, 9.925, 5.994], [6.994, 9.96, 0.397], [7.028, 1.148, 9.586], [4.165, 0.612, 9.552], [0.467, 1.42, 8.433], [7.588, 4.29, 5.445], [5.077, 8.536, 5.407], [10.461, 2.157, 2.125], [4.537, 5.811, 4.244]], "Sn": [[3.3, 1.363, 1.03], [9.191, 6.42, 2.492], [2.408, 1.112, 8.813], [10.694, 2.077, 6.704], [6.893, 9.04, 2.248], [2.208, 8.437, 9.016]]}}, "run_times": ["melt and quench on the learned potential PET-MAD-S 1.6, 6 runs (103 atoms): 3,006 to 6,085 s each on 16 vCPUs (AMD EPYC, Intel Xeon).", "r²SCAN+rVV10 relaxation in VASP, 6 runs (103 atoms): 595 to 2,436 s each on 16 vCPUs (AMD EPYC, Intel Xeon).", "r²SCAN response to a field in VASP, 4 runs (103 atoms): 2,433 to 3,228 s each on 16 vCPUs (AMD EPYC).", "r²SCAN+rVV10 force constants in VASP, 4 runs (103 atoms): 637 to 1,228 s each on 16 vCPUs (AMD EPYC).", "r²SCAN+rVV10 elastic constants in VASP, 6 runs (103 atoms): 1,559 to 2,716 s each on 16 vCPUs (AMD EPYC, Intel Xeon).", "HSE06 levels in VASP, 4 runs (103 atoms): 242 to 372 s each on 16 vCPUs (AMD EPYC, Intel Xeon).", "r²SCAN optical spectrum in VASP, 4 runs (103 atoms): 1,582 to 2,217 s each on 16 vCPUs (AMD EPYC, Intel Xeon)."]}